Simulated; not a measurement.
{"formula": "FeNpBr6", "space_group": "P-31m", "property": "Mössbauer parameters", "of": {"nucleus": "237Np"}, "method": {"name": "r²SCAN+rVV10", "program": "dft", "known_error": "In our tests its isomer shifts missed 6 measured ones by 6 mm/s on average, of a range of 92."}, "notes": ["The parameters are for atoms at rest. They are calculated with harder PAW data than usual. Velocities are for the γ ray of 59.54 keV. They are calculated without the U, on the structure and in the magnetic order that r²SCAN+U+rVV10 gave. The coupling is eQVzz, for the ground level's tabulated quadrupole moment Q of +3886 mb (Stone, IAEA, INDC(NDS)-0833, 2021).", "The isomer shift is against NpAl₂, from the density at the nucleus by a straight line that is fitted to the measured shifts of 6 sites. So few sites, of which only one is in a metal, make the known error itself unsure. The one of Np(VI) was missed by 16 mm/s when it was left out of the fit. We haven't compared this nucleus's calculated couplings with measured ones.", "Spin–orbit coupling is left out, which can move the gradients at and beside Np. In our tests it moved some heavy elements' by next to nothing, and Bi's in Bi₂Se₃ by over half.", "The gradients are those of the magnetic state, whose order, uneven filling of the orbitals or slight distortion can give a site a gradient or an asymmetry that the structure's symmetry forbids.", "The remaining notes are on the crystal's structure and ground state.", "A partly filled 5f shell has several states in r²SCAN, and a calculation can end in one that is up to 0.1 eV per atom above the lowest, with another gap and another ranking of the magnetic orders.", "The ground state's moments on neptunium are the spins alone, without the orbital moments that spin–orbit coupling brings. The real moments on neptunium, and their order, may be quite different, or they may vanish.", "r²SCAN puts the filled 5f levels of neptunium too high and the empty ones too low, so the real gap may be much wider than r²SCAN's, as it was by 1.5 to 2 eV in our tests of three dioxides.", "r²SCAN+U+rVV10 can choose the wrong magnetic order, or give one to a crystal that really has none."], "caution": "The crystal's structure or ground state is in some doubt; see the notes after the results.", "structure": {"cell": {"a": 6.672, "c": 6.571}, "sites": [["Fe", "1a", 0, 0, 0], ["Np", "1b", 0, 0, 0.5], ["Br", "6k", 0.321, 0, 0.2338]], "relaxed_in": "r²SCAN+U+rVV10 (U = 2.5 eV on Fe)", "starting_structure": "a calculated one from the Alexandria database"}, "values": {"sites": {"Np": {"isomer_shift_mm_per_s": 0, "quadrupole_coupling_mm_per_s": null}}}, "ground_state": {"method": "r²SCAN+U+rVV10", "program": "dft", "energy_above_hull_meV_per_atom": 0, "magnetic_order": "antiferromagnetic"}, "notes_on_the_results": {"notes": ["At Np the calculation gives a quadrupole coupling eQVzz of −58.80 mm/s, from Vzz = −30.1 along c and η = 0.00, with Vzz in 10²¹ V/m².", "No quadrupole coupling is given as a value, since the f shell may be partly filled, and this calculation can't be relied on for which of its orbitals are filled.", "No hyperfine field is given, since at Np it usually comes mostly from the 5f electrons' orbital moment, which needs spin–orbit coupling.", "The remaining notes are on the crystal's structure and ground state.", "The crystal's relaxation began in space group C2/m with 8 atoms in the primitive cell, and ended within 0.03 Å of the higher symmetry of space group P-31m.", "The electrons with a U may settle in several states, and this is the lowest that a search found in this cell."]}, "run_times": {"this_property": ["r²SCAN+rVV10 single point, 2 runs (16 atoms, spin-polarised): 5.5 min (16 k-points) and 11 min (72 k-points) on 16 vCPUs (Intel Xeon).", "r²SCAN+rVV10 single point with electric field gradients (16 atoms, 72 k-points, spin-polarised, 800 eV cutoff): 9.4 min on 16 vCPUs (Intel Xeon).", "Together these used 7.0 vCPU-hours."]}}